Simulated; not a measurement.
{"formula": "Zr2Ir2Au", "space_group": "P4/mbm", "property": "plasma frequency and Fermi velocity", "method": {"name": "r²SCAN", "program": "The DFT code and BoltzTraP2 26.3.1", "known_error": "In our tests on 28 metals, its plasma frequencies missed the measured ones by 13% in the median and were mostly too high, most of all in the magnets Fe and FeSn, at 1.7 and 2.6 times the measured."}, "notes": ["BoltzTraP2 interpolated the bands from 4901 irreducible k-points. The sums over the Fermi surface are at 300 K, without spin–orbit coupling. The plasma frequency is Drude's, unscreened. All electrons are taken to have one mean free path λ, which isn't calculated. Correlations that make electrons heavier are left out."], "structure": {"cell": {"a": 7.598, "c": 3.174}, "sites": [["Zr", "4g", 0.1632, 0.6632, 0], ["Ir", "4h", 0.3645, 0.8645, 0.5], ["Au", "2b", 0, 0, 0.5]], "relaxed_in": "r²SCAN", "starting_structure": "a calculated one from the Alexandria database"}, "values": {"plasma_frequency_eV": 4.29, "rms_fermi_velocity_1e5_m_per_s": 5.06, "resistivity_times_mean_free_path_1e-16_ohm_m2": 14.6, "lowest_plasma_frequency_eV": 3.71, "highest_plasma_frequency_eV": 4.56, "resistivity_times_mean_free_path_along_best_axis_1e-16_ohm_m2": 12.8, "resistivity_times_mean_free_path_along_worst_axis_1e-16_ohm_m2": 20.3}, "ground_state": {"method": "r²SCAN", "program": "dft", "energy_above_hull_meV_per_atom": 62, "magnetic_order": "none"}, "notes_on_the_results": {"notes": ["The plasma frequency is 4.56 eV in the ab plane and 3.71 along c, with a root mean square of 4.29. On their own k-mesh, these sums have 0.51 states per eV and atom at the Fermi level.", "The resistivity times λ is 12.8 × 10⁻¹⁶ Ω m² in the ab plane and 20.3 along c, with a harmonic mean of 14.6."]}, "run_times": {"this_property": ["r²SCAN single point with band energies (10 atoms, 252 k-points, bands at 54 k-points): 18 s on 4 vCPUs (AMD EPYC).", "r²SCAN single point with band energies, 15 runs (10 atoms, 252 k-points): from 9 s (bands at 126 k-points) to 32 s (bands at 980 k-points) on 16 vCPUs (AMD EPYC), summing to 4.8 min.", "BoltzTraP2, band interpolation and Boltzmann transport, 5 runs (10 atoms, 9 bands): from 7 s (54 irreducible k-points) to 34 s (1,845 irreducible k-points) on 4 vCPUs (AMD EPYC), summing to 78 s.", "BoltzTraP2, band interpolation and Boltzmann transport (10 atoms, 9 bands, 4,901 irreducible k-points): 2.7 min on 32 vCPUs (Intel Xeon).", "Together these used 2.8 vCPU-hours."]}}